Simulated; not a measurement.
{"formula": "Ba8Rh2Ir", "space_group": "C2/m", "property": "Bader charges", "method": {"name": "r²SCAN+rVV10, with Bader's analysis of the density", "program": "our DFT code", "known_error": "In our tests on over 100 crystals, our DFT code's and VASP's mean charges of an element differed by 0.01 e in the median, and by about 0.3 e at most, in perchlorates, where our DFT code's match a calculation with all the electrons."}, "notes": ["Sites are numbered by element in the order of the structure's list, and are given only where an element's atoms differ by 0.05 e or more.", "A Bader charge is not an oxidation state: in a salt it's usually smaller, and in an alloy it also counts how the atoms share the space.", "Our own script averages the atoms' charges, and gives any maximum of the density on a bond between two like atoms of a non-metal or metalloid to those atoms.", "The values leave out spin–orbit coupling."], "caution": "Some of these results are doubtful; see the notes after them.", "values": {"mean_charges_e": null}, "structure": {"cell": {"a": 13.333, "b": 9.664, "c": 7.584, "beta": 99.77}, "sites": [["Ba", "4i", 0.1642, 0, 0.3104], ["Ba", "4i", 0.4216, 0, 0.7454], ["Ba", "8j", 0.1306, 0.2028, 0.8275], ["Rh", "4i", 0.3161, 0, 1.0253], ["Ir", "2a", 0, 0, 0]], "relaxed_in": "r²SCAN+rVV10", "starting_structure": "a calculated one from the Alexandria database"}, "ground_state": {"method": "r²SCAN+rVV10", "program": "our DFT code", "energy_above_hull_meV_per_atom": 54, "magnetic_order": "ferromagnetic", "kind_of_order_is_decided_in_this_method": false}, "notes_on_the_results": {"notes": ["A run for this analysis departs from the ground state's: a moment differs by 0.25 μB. So one of the two isn't converged, or they are in different states. For that reason its figures, which follow, don't count as the crystal's values.", "Bader charges, in e, as each element's mean: Ba +0.71, Rh −1.82 and Ir −2.05.", "Where an element's atoms differ, their charges by site are: Ba1 +0.57, Ba2 +0.70 and Ba3 +0.79.", "The atoms' regions have mean volumes, in Å³, of: Ba 44.4, Rh 41.4 and Ir 43.4.", "The remaining notes are on the crystal's structure and ground state.", "The crystal's relaxation moved far from the starting structure.", "The magnetic order is undecided, since no order with opposed spins was tried. DFT often gives a metal weak moments that the real one lacks, so this one's may not be real."]}, "run_times": {"this_property": ["Our DFT code, r²SCAN+rVV10 single point with Bader charges, 2 runs (11 atoms, 192 k-points, spin-polarised): 1.8 to 2.6 min each on 16 vCPUs (AMD EPYC)."]}}